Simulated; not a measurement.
{"formula": "CeZn11", "space_group": "I4_1/amd", "property": "altermagnetism and spin splitting", "method": {"name": "r²SCAN", "program": "dft", "known_error": "Its classing of a given order agreed with a second analysis for all 137 antiferromagnets in our tests, so it is as sure as the calculated order and structure."}, "notes": ["These values belong to the calculated collinear order, which may well not be the real one, and another order would have others.", "The remaining notes are on the crystal's structure and ground state.", "r²SCAN leaves the 4f electron of trivalent Ce at the Fermi level, which can make an insulator a metal. A partly filled 4f shell has several states in r²SCAN, and a calculation can end in one that is up to 0.1 eV per atom above the lowest.", "r²SCAN can give a metal moments that are too large, or that the real one lacks, and can choose the wrong order."], "caution": "The crystal's structure or ground state is in some doubt; see the notes after the results.", "structure": {"origin_choice": 2, "cell": {"a": 10.504, "c": 6.777}, "sites": [["Ce", "4a", 0, 0.75, 0.125], ["Zn", "4b", 0, 0.25, 0.375], ["Zn", "8d", 0, 0, 0.5], ["Zn", "32i", 0.1223, 0.0445, 0.1786]], "relaxed_in": "r²SCAN", "starting_structure": "a measured one from the Crystallography Open Database"}, "values": {"is_altermagnet": false, "largest_spin_moment_within_a_sphere_μB": 1.0}, "ground_state": {"method": "r²SCAN", "program": "dft", "energy_above_hull_meV_per_atom": 0, "magnetic_order": "antiferromagnetic"}, "notes_on_the_results": {"notes": ["In the calculated order, spins are opposed in 3/4 of the Ce–Ce pairs at 5.52 Å and in all at 6.78 Å. The real crystal's pattern can be another.", "It isn't an altermagnet, since a translation takes one spin's atoms to the other's, which makes the two spins' bands the same at every k-point. None of the orders that were searched is one.", "The remaining notes are on the crystal's structure and ground state.", "Learned potentials relaxed some other structures of this formula and put them higher, and DFT didn't calculate them, so one may still be lower."]}}